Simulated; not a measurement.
{"formula": "Cu2Sc2O5", "space_group": "Pna2_1", "property": "Bader charges", "method": {"name": "r²SCAN, with Bader's analysis of the density", "program": "our DFT code", "known_error": "In our tests on over 100 crystals, our DFT code's and VASP's mean charges of an element differed by 0.01 e in the median, and by about 0.3 e at most, in perchlorates, where our DFT code's match a calculation with all the electrons."}, "notes": ["Sites are numbered by element in the order of the structure's list, and are given only where an element's atoms differ by 0.05 e or more.", "A Bader charge is not an oxidation state: in a salt it's usually smaller, and in an alloy it also counts how the atoms share the space.", "Our own script averages the atoms' charges, and gives any maximum of the density on a bond between two like atoms of a non-metal or metalloid to those atoms.", "The remaining notes are on the crystal's structure and ground state.", "r²SCAN can choose the wrong magnetic order, or give one to a crystal that really has none."], "caution": "The crystal's structure or ground state is in some doubt; see the notes after the results.", "structure": {"cell": {"a": 10.439, "b": 3.217, "c": 12.016}, "sites": [["Cu", "4a", 0.0095, 0.1556, 0], ["Cu", "4a", 0.2398, 0.3517, 0.1099], ["Sc", "4a", 0.0397, 0.2829, 0.7202], ["Sc", "4a", 0.2105, 0.2831, 0.3902], ["O", "4a", 0.0682, 0.2158, 0.1546], ["O", "4a", 0.0799, 0.7736, 0.3574], ["O", "4a", 0.1247, 0.2103, 0.555], ["O", "4a", 0.1703, 0.7857, 0.7524], ["O", "4a", 0.1812, 0.2898, 0.9549]], "relaxed_in": "r²SCAN", "starting_structure": "a measured one from the Crystallography Open Database"}, "values": {"mean_charges_e": {"Cu": 1.13, "Sc": 2.12, "O": -1.3}, "charges_of_unlike_sites_e": {"O1": -1.27, "O2": -1.34, "O3": -1.26, "O4": -1.34, "O5": -1.27}, "mean_basin_volumes_Å3": {"Cu": 10.3, "Sc": 8.5, "O": 12.7}}, "ground_state": {"method": "r²SCAN", "program": "our DFT code", "energy_above_hull_meV_per_atom": 40, "magnetic_order": "antiferromagnetic"}, "notes_on_the_results": {"notes": ["The remaining notes are on the crystal's structure and ground state.", "Without a U, the gap in r²SCAN of a compound with moments on an open d shell can be several times too narrow."]}, "run_times": {"this_property": ["Our DFT code, r²SCAN single point with Bader charges (36 atoms, 108 k-points, spin-polarised): 86 s on 16 vCPUs (AMD EPYC)."]}}